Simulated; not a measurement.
{"formula": "Zn4O(AsO4)2", "space_group": "P2_1/c", "property": "point defect", "of": {"defect": "interstitial As"}, "method": {"name": "HSE06 supercell at one k-point, with the atoms held where r²SCAN left them after a search in PBEsol, and corrected for its size", "program": "VASP 6.6.1, with our DFT code for the band gap and the permittivities, and pydefect 0.10.1 for the correction"}, "notes": ["Charges from +3 to +1 were calculated, in a supercell of 120 atoms whose images lie 10.4 Å apart. There, at one mean-value k-point, away from Γ, VASP relaxed twelve defect structures with PBEsol, and then, with r²SCAN, the best at each charge that the defect held. A relaxation stops, often at its first step in the second functional, once it is predicted to gain under 4 meV more in the first or 8 meV in the second, and that gain is counted. One that runs out of steps may have up to 50 meV left. The size correction (after Kumagai and Oba) uses a static permittivity of 8.8 to 14.5 by axis.", "Only its likeliest places were calculated, so a lower one may have been missed. Only the nearest neighbours are listed, so longer bonds may be left out.", "The remaining notes are on the crystal's structure and ground state.", "The gap of an oxide of Zn, Cd, In or tetravalent Sn in r²SCAN is often half the real one."], "caution": "Some of these results are doubtful; see the notes after them.", "structure": {"cell": {"a": 9.798, "b": 8.184, "c": 10.41, "beta": 120.9}, "sites": [["Zn", "4e", 0.0162, 0.1927, 0.0059], ["Zn", "4e", 0.295, 0.7428, 0.9578], ["Zn", "4e", 0.3457, 0.1816, 0.5226], ["Zn", "4e", 0.3986, 0.0207, 0.8453], ["As", "4e", 0.0013, 0.5166, 0.2146], ["As", "4e", 0.3431, 0.5048, 0.7348], ["O", "4e", 0.022, 0.0001, 0.1363], ["O", "4e", 0.055, 0.6572, 0.8867], ["O", "4e", 0.1053, 0.1709, 0.4043], ["O", "4e", 0.1931, 0.5725, 0.2838], ["O", "4e", 0.2604, 0.6631, 0.6154], ["O", "4e", 0.278, 0.1799, 0.1547], ["O", "4e", 0.3246, 0.5244, 0.8869], ["O", "4e", 0.4545, 0.0147, 0.6927], ["O", "4e", 0.4947, 0.1742, 0.0087]], "relaxed_in": "r²SCAN", "starting_structure": "a measured one from the Crystallography Open Database"}, "values": {"host_band_gap_eV": 3.8, "stable_charges": null, "transition_levels": [{"charges": "+3/+1", "above_valence_band_eV": 2.11, "below_conduction_band_eV": 1.69}, {"charges": "+1/0", "above_valence_band_eV": null, "below_conduction_band_eV": null}]}, "ground_state": {"method": "r²SCAN", "program": "our DFT code", "energy_above_hull_meV_per_atom": 0, "magnetic_order": "none"}, "notes_on_the_results": {"notes": ["VASP then ran HSE06 on three of the defect's structures and on the perfect cell, with the atoms held. Those are the states that were stable in r²SCAN or might become so, and the hybrid hasn't tested any other charge. The valence-band top is the perfect cell's highest level, moved by r²SCAN's step from its k-point to the true top, and the gap of 3.8 eV is HSE06's by our DFT code.", "The study in r²SCAN has these doubts. No charge more negative than +1 was calculated. The defect may rearrange again to take more carriers, so which of those are stable isn't known. The hybrid ran only on its structures, so a level beside a charge of 0 isn't settled here either.", "As the Fermi level rises through the gap, the defect's charge seems to go from +3 to +1, then 0. (+3/+1) lies 2.11 eV above the valence-band top and 1.69 eV below the conduction-band bottom. It takes more than one electron at once (negative U), and there the charge +2 lies 0.88 eV higher. (+1/0) is shallow: no supercell had that charge, and a hydrogen-like model with a calculated band mass of 0.31 free-electron masses binds it by roughly 0.035 eV. No negative state was found to be stable in the gap.", "Counting from the valence-band top, the study from r²SCAN's energies, in the same gap, has (+3/+1) at 1.99 eV; (+1/0) shallow, about 0.035 eV from the conduction-band bottom by a hydrogen-like model. Not all of that study's levels are settled.", "At a charge of +3, it has 3 O at 1.84 to 1.92 Å, and 2 Zn atoms have moved 1.0 to 1.2 Å away from it. At a charge of +1, it has 3 O at 1.70 to 1.99 Å, and one O atom has moved 1.9 Å off its site.", "No run was made at a charge of 0, so a deeper state there isn't ruled out. No run was made at a negative charge, since the search stops where PBEsol shows no level of the defect's own for more electrons, so such a state isn't ruled out. The search stops at a charge of +3, though the defect has more electrons to lose. So a level may be missing where the Fermi level is low. No search was made for a distortion that traps its electron on the host's atoms, and one so light is taken to stay free.", "HSE06 often makes so wide a gap too narrow, by a few tenths of an eV or, in the widest, by over 2 eV, so levels may lie further from one edge or both than is given, and one just inside the true gap may be missed.", "Another form of this crystal is 1 meV per atom lower, so this one may be unstable to a distortion that this supercell can't hold."], "on_the_method": {"known_error": "This sort of defect wasn't checked systematically, but donors' levels deeper than 0.1 eV were 0.3 eV from measured ones on average, and anion vacancies' 0.5 eV."}}, "run_times": {"this_property": ["Our DFT code, r²SCAN single point (60 atoms, 16 k-points): 12 s on 16 vCPUs (AMD EPYC).", "Our DFT code, HSE06 single point with band energies (60 atoms, 20 k-points, bands at 1 k-point): 49 min on 32 vCPUs (AMD EPYC).", "Our DFT code, r²SCAN single point with band energies (60 atoms, 36 k-points, bands at 4 k-points): 19 s on 16 vCPUs (AMD EPYC).", "Our DFT code, r²SCAN DFPT Γ-point phonons, permittivity and Born charges with their ground state (60 atoms, 24 k-points, further k-points of its own for the field's response): 12 min on 16 vCPUs (AMD EPYC).", "pydefect, finite-size charge corrections, 18 runs: 2 to 4 s each on 4 vCPUs (AMD EPYC), summing to 48 s.", "Its runs, timed or not, include those on the perfect crystal, and the semilocal search for the defect's structures."]}}